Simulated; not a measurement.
{"formula": "C9H9NO2", "space_group": "P-1", "property": "refractive index and optical absorption", "method": {"name": "r²SCAN+rVV10 by independent particles, moved to HSE06's gap, without excitons, local fields, phonons or spin–orbit coupling", "program": "dft", "known_error": "In our tests on three crystals of molecules or rare-gas atoms the refractive index was 6 to 9% too high, partly because their relaxed cells are denser than the measured ones."}, "notes": ["Local fields, which are strong in a molecule or a molecular ion, would lower the index most along its bonds, and can halve the birefringence, though they hardly changed a carbonate's.", "The onsets rest on HSE06's gap, which is too narrow in such crystals, and leave out excitons, which lower a real edge and so take back much of that error, or reverse it. In our two tests, that gap lay 0.3 and 0.4 eV above the measured edge of absorption.", "Coordinates of k are in the reciprocal axes of the conventional cell.", "The remaining notes are on the crystal's structure and ground state.", "In a crystal of molecules, the gap in r²SCAN+rVV10 was typically 35 to 45% narrower than by G₀W₀ in our tests."], "values": {"refractive_index_at_long_wavelengths": 1.78, "electronic_permittivity": 3.17, "refractive_index_at_589_nm": 1.83, "refractive_index_at_589_nm_by_polarisation": {"at 22° from a": 1.54, "at 28° from c": 1.93, "at 27° from b": 1.99}, "birefringence_at_long_wavelengths": 0.405, "birefringence_at_589_nm": 0.457, "abbe_number": 21, "onset_of_direct_absorption_at_1_per_μm_eV": 4.13, "onset_above_band_gap_eV": 0.11, "onset_of_direct_absorption_at_10_per_μm_eV": 4.4, "direct_absorption_at_589_nm_per_μm": 0, "efficiency_of_an_ideal_solar_cell_0.5_μm_thick_by_direct_absorption_percent": 0.0}, "structure": {"cell": {"a": 7.076, "b": 7.617, "c": 8.283, "alpha": 104.44, "beta": 115.01, "gamma": 101.88}, "sites": [["C", "2i", 0.0157, 0.0113, 0.2498], ["C", "2i", 0.1402, 0.3458, 0.7226], ["C", "2i", 0.1529, 0.3311, 0.8914], ["C", "2i", 0.2271, 0.5268, 0.7197], ["C", "2i", 0.2526, 0.5008, 0.054], ["C", "2i", 0.29, 0.5271, 0.2512], ["C", "2i", 0.3279, 0.6966, 0.8818], ["C", "2i", 0.3375, 0.6784, 0.0477], ["C", "2i", 0.4308, 0.8287, 0.2406], ["H", "2i", 0.0693, 0.1249, 0.2046], ["H", "2i", 0.0614, 0.2175, 0.5926], ["H", "2i", 0.1135, 0.9687, 0.7156], ["H", "2i", 0.1582, 0.0122, 0.3746], ["H", "2i", 0.1337, 0.4759, 0.2513], ["H", "2i", 0.2133, 0.5333, 0.5859], ["H", "2i", 0.3959, 0.4489, 0.3155], ["H", "2i", 0.3977, 0.8351, 0.878], ["H", "2i", 0.431, 0.8129, 0.4868], ["O", "2i", 0.0741, 0.1654, 0.9115], ["O", "2i", 0.4795, 0.9941, 0.7066], ["N", "2i", 0.401, 0.7356, 0.3524]], "relaxed_in": "r²SCAN+rVV10", "starting_structure": "a measured one from the Crystallography Open Database"}, "ground_state": {"method": "r²SCAN+rVV10", "program": "dft", "energy_above_hull_meV_per_atom": 183, "magnetic_order": "none"}, "notes_on_the_results": {"notes": ["Every transition is moved up by 0.75 eV, which makes the least direct gap 4.03 eV, as in HSE06. That is also its band gap.", "The transition across r²SCAN+rVV10's least direct gap, at the zone-boundary point k = (0.5, −0.5, 0), is forbidden or nearly so: its Kane energy 2|p|²/m is under 0.01 eV. The first transition at that point whose mean Kane energy is 1 eV or more lies 1.37 eV higher.", "Some polarisation reaches 1 per μm at 4.08 eV, and at 4.57 eV all of them do, a spread of 0.49 eV. The first polarisation lies at 37° from c and the last at 30° from b, 89° apart.", "Up to 11 eV, the mean ε₂, smoothed by 0.1 eV, has 5 peaks, of which the lowest in energy and the most prominent are 3.2 at 4.6 eV, 7.0 at 5.5 eV, 2.1 at 6.2 eV and 2.0 at 8.0 eV.", "The remaining notes are on the crystal's structure and ground state.", "Its volume ends 5% smaller than in the measured structure from which it began. The calculation leaves out thermal and zero-point expansion."]}, "run_times": {"this_property": ["HSE06 single point with band energies (42 atoms, 18 k-points, bands at 6 k-points): 29 s on 16 vCPUs (Intel Xeon).", "r²SCAN+rVV10 single point with independent-particle optics (42 atoms, 48 k-points, 157 bands, k·p interpolation between the k-points): 52 s on 16 vCPUs (Intel Xeon).", "r²SCAN+rVV10 single point with independent-particle optics (42 atoms, 48 k-points, 1 k-point for the optics, 57 empty bands): 27 s on 16 vCPUs (Intel Xeon).", "Together these used 29 vCPU-minutes."]}}